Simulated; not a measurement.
{"formula": "Y5Sn3", "space_group": "P6_3/mcm", "property": "surface energy and work function", "of": {"face": "(0 0 0 1)", "terminations": ["Y3Sn3, with 2 Y at 1.65 Å beneath it as cut", "2 Y, with Y3Sn3 at 1.65 Å beneath it as cut"]}, "method": {"name": "r²SCAN on a slab", "program": "dft", "known_error": "In our r²SCAN tests on four faces of Fe and Ni, work functions were 0.25 to 1.0 eV too low, and Fe's mean surface energy matched measurement; other magnets' are untested."}, "notes": ["The slab was started in the crystal's magnetic order, and no other was tried at the face.", "The surface stress is rough: in our test on one face of a metal, it went from 0.8 to 1.9 N/m with the mesh and the thickness.", "The cut breaks 20.2 Y–Y (3.30 to 3.94 Å) and 17.3 Y–Sn (3.21 to 3.57 Å) bonds per nm², for the two new faces together.", "The slab's two sides differ, so its energy and stress are their means, and any pair of numbers is in the order of the terminations.", "The slab is bare and stoichiometric. A learned potential (PET-OMat) chose its cut and starting positions, from which r²SCAN relaxed it, with its middle held. A reconstruction may have been missed, and no other thickness was tried.", "The values leave out spin–orbit coupling."], "caution": "The crystal's structure or ground state is in some doubt; see the notes after the results.", "values": {"mean_surface_energy_J_per_m2": 1.07, "work_function_eV": [4.01, 2.48], "mean_tensile_surface_stress_averaged_over_directions_N_per_m": 0.5, "outer_atoms_move_out_from_slab_middle_A": [{"Y": -0.19, "Sn": -0.09}, {"Y": 0.0}]}, "structure": {"cell": {"a": 8.956, "c": 6.595}, "sites": [["Y", "4d", "1/3", "2/3", 0], ["Y", "6g", 0.24, 0, 0.25], ["Sn", "6g", 0.6059, 0, 0.25]], "relaxed_in": "r²SCAN", "starting_structure": "a measured one from the Crystallography Open Database", "slab": {"atoms": 32, "thickness_A": 13.2, "surface_cell": {"a": 8.96, "b": 8.96, "gamma": 120.0}}}, "ground_state": {"method": "r²SCAN", "program": "dft", "energy_above_hull_meV_per_atom": 0, "magnetic_order": "ferromagnetic", "kind_of_order_is_decided_in_this_method": false}, "notes_on_the_results": {"notes": ["Another cut of this face gives 1.04 J/m².", "The remaining notes are on the crystal's structure and ground state.", "The magnetic order is undecided, since the lowest states are too close to rank with confidence. DFT often gives a metal weak moments that the real one lacks, so this one's may not be real."]}, "run_times": {"this_property": ["The learned potential PET-OMat, first guess at the structure, which DFT may not use (16 atoms): 9 s on 4 vCPUs (AMD EPYC).", "The learned potential PET-OMat, screening and relaxations of candidate slabs, 3 runs (at most 96 atoms): from 49 s (1 face) to 2.5 min (12 faces) on 16 vCPUs (AMD EPYC), summing to 4.3 min.", "r²SCAN relaxation in a fixed cell, 6 runs (spin-polarised, cell with vacuum): from 61 s (32 atoms, 25 k-points, 5 steps) to 10 min (48 atoms, 20 k-points, 5 steps) on 16 vCPUs, summing to 30 min.", "r²SCAN single point, 12 runs (spin-polarised): from 54 s (16 atoms, 490 k-points) to 7.3 min (48 atoms, 35 k-points, cell with vacuum) on 16 vCPUs (AMD EPYC), summing to 35 min.", "Together these used 18 vCPU-hours.", "These runs were for 6 cuts of its faces together."]}}